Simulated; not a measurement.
{"material": "amorphous Ge₃₉As₇Te₃₀Se₂₄", "family": "infrared chalcogenide glasses", "design": {"base": "Ge", "second": "As", "second_percent": 7, "third": "Te", "third_percent": 30, "fourth": "Se", "fourth_percent": 24}, "nominal_atomic_percent": {"As": 7.0, "Ge": 39.0, "Se": 24.0, "Te": 30.0}, "method": "A learned potential (a NEP) cooled 6 melts of about 100 atoms (starting temperature 1200 K) at 0.7 K/ps, under 0.3 GPa, and another, PET-MAD, annealed them. r²SCAN+rVV10 then relaxed each glass's atoms and volume at 0 K. The melts were cooled under a load, which was chosen to bring six trial glasses near their measured densities. So fast a quench leaves more disorder than a real glass has, and the composition may really crystallise or unmix. VASP then calculated the cells in r²SCAN+rVV10 at one k-point, without spin. A cell counts as relaxed if no force is over 0.15 eV/Å. A learned potential proposes how the ions follow a strain or a field, and directions in which it slides are pinned. That can leave one cell's modulus a fifth too high. The moduli are Voigt's averages, an upper bound. Neighbours are counted within 0.4 Å of the sum of their covalent radii but not across four-membered rings, and their means are over the atoms. The mean bond length averages each kind of bond's median. The formation energy is from the elements' crystals and molecules, whose runs had their own cutoff and k-meshes, with no correction. The electrons' responses are plain r²SCAN's. The spectrum is of independent electrons on a finer mesh, with the empty bands raised by HSE06's shift. Tauc's line is fitted where α is 100,000 to 400,000 per cm. The index is at 1550 nm, from that spectrum alone. The index leaves out the defects' absorption, below the Tauc gap or under 0.25 eV in r²SCAN. A nearly gapless cell's index can be a fifth from the others'.", "check_against_measurements": {"summary": "Against measurements on chalcogenide films and glasses, this method's mean error, and its root-mean-square error in a change, were: density 3% low and 4% (32 cases, and 1 with no value); Young's modulus 14% low and 20% (32 cases); index 7% high and 11% (18 cases); dielectric constant κ 4% high and 24% (8 cases, and 2 with no value); Tauc gap 22% low and 29% (27 cases). Over amorphous materials of all sorts, they were 1% high and 2% for 50 bond lengths, and 1% high and 13% for 53 coordination numbers. Between like materials the Tauc gap did no better than predicting no change. There were too few cases to judge dielectric constant κ. No formation energy or thermal conductivity was compared.", "properties": {"density": {"bar": "met", "least_change_taken_as_resolved": "10%"}, "Young's modulus": {"bar": "missed, with an error in a change of 20%, against a bar of 13% and 44% for predicting no change", "least_change_taken_as_resolved": "22%"}, "refractive index": {"bar": "missed, with an error in a change of 11%, against a bar of 3.5% and 22% for predicting no change", "least_change_taken_as_resolved": "13%"}, "mean bond length": {"bar": "missed, with an error in a change of 2.7% among films, against a bar of 2% and 22% for predicting no change", "least_change_taken_as_resolved": "4%"}, "mean coordination number": {"bar": "missed, with an error in a change of 13% (15% among films), against a bar of 10% and 69% for predicting no change", "least_change_taken_as_resolved": "17%"}}, "failed": {"Tauc gap, between like materials": "an error in a change of 29%, against a bar of 9% and 24% for predicting no change"}}, "remarks": ["Tauc's line is fitted to the cells' mean r²SCAN spectrum of independent electrons, raised by that much, where α is 100,000 to 400,000 cm⁻¹."], "caution": "Some of these results are doubtful; see the notes after them.", "density_g_per_cm3": {"mean": 5.058, "standard_error": 0.029, "cells": 6}, "youngs_modulus_gpa": {"mean": 27.153, "standard_error": 0.628, "cells": 6}, "refractive_index": {"mean": 3.735, "standard_error": 0.081, "cells": 4}, "static_dielectric_constant": {"mean": 18.761, "standard_error": 1.174, "cells": 4}, "tauc_gap_ev": {"mean": 0.845, "standard_error": 0.07, "cells": 4}, "mean_coordination": {"mean": 2.853, "standard_error": 0.02, "cells": 6}, "mean_bond_length_angstrom": {"mean": 2.554, "standard_error": 0.004, "cells": 6}, "formation_energy_ev_per_atom": {"mean": -0.036, "standard_error": 0.003, "cells": 6}, "reuss_lower_bound_on_youngs_modulus_gpa": 25.409, "neighbours": {"As": {"As": {"number": 0.476, "median_distance_angstrom": 2.49}, "Ge": {"number": 1.5, "median_distance_angstrom": 2.492}, "Se": {"number": 0.262, "median_distance_angstrom": 2.409}, "Te": {"number": 0.81, "median_distance_angstrom": 2.639}}, "Ge": {"As": {"number": 0.269, "median_distance_angstrom": 2.492}, "Ge": {"number": 0.487, "median_distance_angstrom": 2.538}, "Se": {"number": 1.308, "median_distance_angstrom": 2.422}, "Te": {"number": 1.56, "median_distance_angstrom": 2.667}}, "Se": {"As": {"number": 0.076, "median_distance_angstrom": 2.409}, "Ge": {"number": 2.125, "median_distance_angstrom": 2.422}}, "Te": {"As": {"number": 0.189, "median_distance_angstrom": 2.639}, "Ge": {"number": 2.028, "median_distance_angstrom": 2.667}, "Te": {"number": 0.111, "median_distance_angstrom": 2.864}}}, "spectrum": {"note": "Near and below the gap it includes the defect states that so fast a quench leaves.", "photon_energy_ev": [0.3, 0.8, 1.3, 1.8, 2.3, 2.8, 3.3, 3.8], "epsilon_2": [0.0, 1.187, 3.47, 6.967, 9.55, 11.081, 11.996, 12.491]}, "notes_on_the_results": {"remarks": ["Cell 3's response to a field is kept, but is doubtful. Its gap in r²SCAN is under 0.25 eV on the spectrum's finer mesh, and defect levels often inflate such a cell's ε∞, which here is 11.9.", "Where a cell's gap on that mesh is over 0.25 eV, ε∞ is 12.5, 11.2, 11.0.", "HSE06's highest filled and lowest empty levels at Γ, which may be a defect's, lie 0.68, 1.06, 0.66, 0.86 eV apart in the cells. It puts the six levels on each side of the gap 0.36 eV further apart, on average, than r²SCAN does.", "The cells' own indices are 3.893, 3.527, 3.826, 3.685, and those cells' mean density is 5.032 g/cm³."]}, "run_times": ["melt and quench on a learned NEP in LAMMPS, and an anneal on PET-MAD-S 1.6, 6 runs (99 to 101 atoms): 1,143 to 1,543 s each on 4 vCPUs (AMD EPYC).", "r²SCAN+rVV10 relaxation in VASP, 6 runs (99 to 101 atoms): 474 to 1,529 s each on 16 vCPUs (AMD EPYC).", "r²SCAN response to a field in VASP, 4 runs (99 to 101 atoms): 2,364 to 4,491 s each on 16 vCPUs (AMD EPYC).", "r²SCAN+rVV10 force constants in VASP, 4 runs (99 to 101 atoms): 542 to 998 s each on 16 vCPUs (AMD EPYC, Intel Xeon).", "r²SCAN+rVV10 elastic constants in VASP, 6 runs (99 to 101 atoms): 874 to 1,074 s each on 16 vCPUs (AMD EPYC).", "HSE06 levels in VASP, 4 runs (99 to 101 atoms): 194 to 304 s each on 16 vCPUs (AMD EPYC).", "r²SCAN optical spectrum in VASP, 4 runs (99 to 101 atoms): 551 to 875 s each on 16 vCPUs (AMD EPYC)."]}